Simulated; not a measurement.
{"formula": "YAuIn2", "space_group": "Cmcm", "property": "orbital make-up of the electronic states", "method": {"name": "r²SCAN, with Löwdin's projections of the states", "program": "our DFT code", "known_error": "In our tests on 61 crystals, our DFT code and VASP agreed within 0.05 eV on a centre and 1 point on a share nine times in ten, but another choice of orbitals often changes a share by 10 to 60% of itself, and typically moves a centre by 0.1 eV, or by 0.3 for an early metal's d and 0.7 for a metal's p."}, "notes": ["Our DFT code projects the states on free atoms' orbitals, made orthogonal by Löwdin's method, and our own script averages over energy, so counts and shares are approximate.", "A shell's centre is the mean energy of the middle 80% of its filled states, over all its element's atoms, and its marks are the means around their 10% and 90% points. Its count includes its share of the bonds, so a formally empty shell has one too.", "Energies are from the Fermi level, and states are counted down to −12 eV, or −17 for Y 4d, In 5s and In 5p. A shell may have gaps between its marks, so its centre is a mean and needn't be a level. Weight in a distant band can pull a mark far out, and the centre too.", "Densities of states are of both spins, and are converged to about 5%, except beside narrow peaks and in dips. Those at the Fermi level are averaged over about 0.1 eV, so beside a steep edge they take in its tail.", "The rest of the states lies in shells that aren't named, such as most elements' outer s, or in no orbital, as between the atoms. Most metals' empty p shells aren't projected on, so their neighbours' counts and shares take in part of that weight.", "The d shell of Y is wide enough to take in part of the neighbours' states, so its weight in the filled states and at the Fermi level can be too high.", "These states are calculated without spin–orbit coupling, which would split Au 5d and In 5p."], "caution": "The crystal's structure or ground state is in some doubt; see the notes after the results.", "structure": {"cell": {"a": 4.555, "b": 10.878, "c": 7.39}, "sites": [["Y", "4c", 0, 0.078, 0.25], ["Au", "4c", 0, 0.7915, 0.25], ["In", "8f", 0, 0.3705, 0.0479]], "relaxed_in": "r²SCAN", "starting_structure": "a guess, made by putting other elements into a known structure and scaling its cell"}, "values": {"filled_shells": {"Y 4d": {"electrons_per_atom": 2.1, "centre_eV": -2.47, "lower_mark_eV": -6.7, "upper_mark_eV": -0.3}, "Au 5d": {"electrons_per_atom": 9.5, "centre_eV": -5.44, "lower_mark_eV": -6.3, "upper_mark_eV": -4.4}, "In 5s": {"electrons_per_atom": 1.1, "centre_eV": -6.36, "lower_mark_eV": -9.0, "upper_mark_eV": -2.2}, "In 5p": {"electrons_per_atom": 2.3, "centre_eV": -3.36, "lower_mark_eV": -7.3, "upper_mark_eV": -0.9}}, "states_at_the_fermi_level_per_eV_per_atom": 0.4, "mean_states_per_eV_per_atom_in_ranges_from_the_fermi_level": {"−1.5 to 0 eV": 0.4, "−0.3 to 0 eV": 0.36, "0 to 0.3 eV": 0.38, "0 to 1.5 eV": 0.53}, "shares_at_the_fermi_level_percent": {"Y 4d": 47, "In 5p": 29, "In 5s": 10, "Au 5d": 7, "the rest": 7}, "states_at_the_fermi_level_per_eV_per_atom_of_its_element": {"Y 4d": 0.75, "Au 5d": 0.12, "In 5s": 0.082, "In 5p": 0.23}}, "ground_state": {"method": "r²SCAN", "program": "our DFT code", "energy_above_hull_meV_per_atom": 47, "magnetic_order": "none"}, "notes_on_the_results": {"notes": ["Within 1.5 eV of the Fermi level the density of states, per eV and atom and averaged over about 0.1 eV, is highest (0.73) at the upper end of that range. Within 1.5 eV of the Fermi level it is lowest (0.25) at −0.30 eV.", "The remaining notes are on the crystal's structure and ground state.", "Another structure of this formula, one from Alexandria in space group I4/mmm, lies 12 meV per atom below the crystal."]}, "run_times": {"this_property": ["Our DFT code, r²SCAN single point with density of states (8 atoms, 405 k-points, 2,304-point k-mesh for the density of states): 16 s on 16 vCPUs (AMD EPYC)."]}}